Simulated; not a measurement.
{"formula": "AgPtIrO6", "space_group": "P-31c", "property": "lattice thermal conductivity", "of": {"temperature_K": 300}, "method": {"name": "the phonons' Boltzmann equation with three-phonon, four-phonon and isotope scattering but none by electrons or spins, and wave-like tunnelling between branches, on forces from r²SCAN", "program": "The DFT code, phono3py 4.13 and FourPhonon 1.3, with our own scripts for the force constants", "known_error": "In our test on six metals, against the lattice's part in published calculations that have the electrons' scattering, three came within 15% and three were about 2 to 4 times too high, and four carbides and nitrides that we checked for their high values were 4 to 9 times too high."}, "notes": ["The crystal is taken as perfectly ordered, and any mixing of its elements on one kind of site, as in a solid solution, would usually lower the conductivity, and greatly if their masses differ widely.", "The conductivity is a mean over directions, for the perfect lattice as it is at 0 K, whether or not that survives to this temperature.", "The force constants were fitted to the forces in 38 randomly displaced supercells, without the long-range forces of Born charges, which need a gap.", "In r²SCAN the crystal has no gap, or one of under 0.1 eV. Heat that electrons carry, which is most of a good metal's, is left out, and so is their scattering of phonons. In our test, InAs, InSb and black phosphorus, whose calculated gaps are under 0.1 eV, came within 13% of their measured conductivities. Cu, TiC and θ-TaN came within 15% of the lattice's part in published calculations that have that scattering, but W was 4 times as high. Al was about 2 to 3.5 times as high as published even without it. TiN, HfN, TaC and NbC, which were checked for their high values, were 4 to 9 times as high as published lattice parts.", "The strongest bonds set the cubic forces' share, which says little of a loosely held atom.", "The carriers' medians are weighted by the heat that each mode carries, and that of the free path needn't be the product of the other two. These medians follow whichever modes still carry the heat, so more scattering can raise them.", "The carriers' speed along a direction is only its part that way, and the figures that name no direction are of the mean.", "Branches are counted from the lowest at each wavevector.", "The phonons' mesh has 405 wavevectors, and a listed mode's share of the heat is that of all its equivalent wavevectors together. The modes nearest Γ also stand for the longer waves that the mesh misses, so their shares, and those of the lowest frequencies, depend on the mesh.", "Tunnelling between branches is in the conductivity, and is left out of the shares of the heat and of the medians.", "The heat capacity and the diffusivity too are the vibrations' alone.", "The supercells' electrons are smeared by 0.2 eV, which weakens any anomaly that comes from the Fermi surface.", "Wavevectors q are in the reciprocal axes of the conventional cell.", "The values leave out spin–orbit coupling.", "The remaining notes are on the crystal's structure and ground state.", "Without a U, r²SCAN can turn an insulating oxide or halide with moments into a metal.", "The magnetic orders were compared without spin–orbit coupling, which is strong on Ir, and can change which is lowest.", "r²SCAN can give a metal moments that are too large, or that the real one lacks, and can choose the wrong order."], "caution": "Some of these results are doubtful; see the notes after them.", "structure": {"cell": {"a": 5.219, "c": 9.214}, "sites": [["Ag", "2b", 0, 0, 0], ["Pt", "2c", "1/3", "2/3", 0.25], ["Ir", "2d", "2/3", "1/3", 0.25], ["O", "12i", 0.0076, 0.3733, 0.6358]], "relaxed_in": "r²SCAN", "starting_structure": "a calculated one from the Alexandria database"}, "values": {"conductivity_W_per_m_K": 9.9, "conductivity_by_axis_W_per_m_K": {"a": 13, "b": 13, "c": 3.4}, "isotopically_pure_conductivity_W_per_m_K": 10, "conductivity_in_100_nm_grains_W_per_m_K": 6.5, "conductivity_by_axis_within_one_100_nm_grain_W_per_m_K": {"a": 8.6, "b": 8.6, "c": 2.3}, "frequency_below_which_heat_is_carried_in_100_nm_grains_cm-1": {"50%": 72, "90%": 157}, "percent_of_heat_by_the_lowest_three_branches_in_100_nm_grains": 47, "lattice_thermal_diffusivity_mm2_per_s": 3.8, "isochoric_heat_capacity_MJ_per_m3_K": 2.62, "heat_carriers": {"median_free_path_nm": 40, "median_speed_km_per_s": 2.3, "median_lifetime_ps": 16, "percent_of_heat_capacity_that_carries_half_the_heat": 2.1}, "heat_carriers_along_the_best_direction": {"median_speed_km_per_s": 2.0, "median_lifetime_ps": 16, "percent_of_heat_capacity_that_carries_half_the_heat": 1.3}, "heat_carriers_along_the_worst_direction": {"median_speed_km_per_s": 1.3, "median_lifetime_ps": 20, "percent_of_heat_capacity_that_carries_half_the_heat": 0.68}, "frequency_below_which_heat_is_carried_cm-1": {"50%": 60, "90%": 141}, "percent_of_heat_by_frequency_cm-1": {"0 to 40": 18, "40 to 60": 31, "60 to 80": 23, "80 to 100": 10, "100 to 120": 4, "120 to 140": 2, "140 to 160": 5, "160 to 180": 1, "180 to 200": 2, "over 200": 4}, "percent_of_heat_by_branch": {"1": 13, "2": 25, "3": 17, "4": 13, "5": 10, "6": 5, "7 to 54": 17}, "modes_that_carry_the_most_heat": [{"branch": 3, "at": "q = (1/9, 0, 0)", "equivalent_wavevectors": 6, "frequency_cm-1": 43, "speed_km_per_s": 5.1, "lifetime_ps": 40, "percent_of_heat": 5.8}, {"branch": 2, "at": "q = (1/9, 0, 0)", "equivalent_wavevectors": 6, "frequency_cm-1": 22, "speed_km_per_s": 2.5, "lifetime_ps": 160, "percent_of_heat": 5.6}, {"branch": 4, "at": "q = (1/9, 0, 1/5)", "equivalent_wavevectors": 12, "frequency_cm-1": 46, "speed_km_per_s": 4.5, "lifetime_ps": 25, "percent_of_heat": 4.6}, {"branch": 2, "at": "q = (1/9, 1/9, 0)", "equivalent_wavevectors": 6, "frequency_cm-1": 37, "speed_km_per_s": 2.7, "lifetime_ps": 70, "percent_of_heat": 2.0}, {"branch": 3, "at": "q = (0, 0, 1/5)", "equivalent_wavevectors": 2, "frequency_cm-1": 22, "speed_km_per_s": 3.0, "lifetime_ps": 110, "percent_of_heat": 1.8}, {"branch": 6, "at": "q = (2/9, 0, 1/5)", "equivalent_wavevectors": 12, "frequency_cm-1": 85, "speed_km_per_s": 4.4, "lifetime_ps": 12, "percent_of_heat": 1.7}, {"branch": 2, "at": "q = (1/9, 0, 1/5)", "equivalent_wavevectors": 12, "frequency_cm-1": 23, "speed_km_per_s": 2.6, "lifetime_ps": 26, "percent_of_heat": 1.6}, {"branch": 5, "at": "q = (1/9, 1/9, 0)", "equivalent_wavevectors": 6, "frequency_cm-1": 72, "speed_km_per_s": 4.7, "lifetime_ps": 18, "percent_of_heat": 1.6}], "heat_capacity_weighted_anharmonic_linewidth_percent_of_frequency": 1.5, "cubic_forces_at_classical_thermal_displacements_percent_of_harmonic": 16, "four_phonon_percent_of_heat_carrying_phonons_scattering": 7, "tunnelling_percent_of_conductivity": 3}, "ground_state": {"method": "r²SCAN", "program": "dft", "energy_above_hull_meV_per_atom": 62, "magnetic_order": "antiferromagnetic", "kind_of_order_is_decided_in_this_method": false}, "notes_on_the_results": {"notes": ["Its phonons live so long that scattering by electrons, which is left out, may well dominate. So the conductivity may be several times too high, and fall too fast with temperature.", "The forces are those of the antiferromagnetic state that was calculated, at 0 K. Its spins then have less symmetry than the crystal, so the fit averages the force constants over their domains, and misses the harmonic forces by 2.6%. Heat that the spins carry is left out, and so is their scattering of phonons. That scattering would lower the lattice's part, above all where the spins are disordered.", "The conductivity would be 8% higher without four-phonon scattering, and 1% lower in the relaxation-time approximation.", "Our own correction for the longest sound waves, which phono3py's mesh samples poorly, gives 10% of the conductivity.", "The grains' walls are taken to scatter every phonon. The conductivity in grains includes 0.34 W/(m K) of tunnelling, which was calculated again with the walls' scattering added to the modes' widths. The values by axis within one grain include tunnelling.", "Tunnelling isn't calculated again for the mean values without four-phonon scattering and with one isotope of each element, but is held at 0.34 W/(m K).", "By the fitted force constants, the lowest optical mode at Γ is 40 cm⁻¹, moving the atoms mostly perpendicular to c, with 42% of its kinetic energy on Pt, 39% on Ir and 19% on O; and the lowest mode of the waves that double the cell, at A, is 25 cm⁻¹, moving the atoms mostly perpendicular to c, with 36% of its kinetic energy on Pt, 35% on Ir, 17% on O and 12% on Ag. Under 40 cm⁻¹ the fit can be off by tens of cm⁻¹, and can hide a weak instability. A mode can be low because its atoms are heavy, so these shares needn't show which atom is held most loosely.", "A separate calculation of its harmonic spectrum, by frozen waves, found no imaginary mode at its own wavevectors.", "The remaining notes are on the crystal's structure and ground state.", "The magnetic order is undecided, since the lowest states are too close to rank with confidence.", "In its magnetic order, a distortion strains the crystal by up to 1.4% and shifts atoms by up to 0.03 Å, which is averaged out in the structure that is given."]}, "run_times": {"this_property": ["Drawing of randomly displaced supercells: 2 s on 4 vCPUs (AMD EPYC).", "r²SCAN single point, 42 runs (spin-polarised): from 2.4 min (108 atoms, 18 k-points) to 13 min (180 atoms, 12 k-points) on 16 vCPUs, summing to 5.0 h.", "r²SCAN single point, 2 runs (180 atoms, 32 k-points, spin-polarised): 5.3 to 10 min each on 32 vCPUs.", "phono3py and FourPhonon, phonon Boltzmann transport with three-phonon scattering and randomly sampled four-phonon processes, after a fit of force constants to given forces (18 atoms, 405 three-phonon q-points): 4.7 min on 16 vCPUs (AMD EPYC).", "Together these used 89 vCPU-hours."]}}